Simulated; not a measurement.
{"formula": "TlAlIrO6", "space_group": "P-31c", "property": "electric field gradients and quadrupole couplings", "method": {"name": "r²SCAN", "program": "dft", "known_error": "These runs use the DFT code's usual PAW data, as the ground state did."}, "notes": ["The gradients are for atoms at rest. Vzz is the tensor's principal value of largest size. A coupling is the size of eQVzz/h, for the isotope's tabulated quadrupole moment Q (Stone, IAEA, INDC(NDS)-0833, 2021).", "Spin–orbit coupling is left out, which can move the gradients at and beside Tl and Ir. In our tests it moved some heavy elements' by next to nothing, and Bi's in Bi₂Se₃ by over half.", "We haven't compared a gradient at Tl with measurement, so the known error doesn't cover it.", "The gradients are those of the magnetic state, whose order, uneven filling of the orbitals or slight distortion can give a site a gradient or an asymmetry that the structure's symmetry forbids. Where it makes a site's atoms differ, the largest is given. An NQR line leaves out the hyperfine field of that order, which would split it.", "The gradient at Ir depends on how its open d shell is filled, which spin–orbit coupling, left out here, can change. In our tests on four salts of Fe with nearly degenerate d orbitals, the splittings were mostly 1.6 to 3 times too large.", "The remaining notes are on the crystal's structure and ground state.", "The magnetic orders were compared without spin–orbit coupling, which is strong on Ir, and can change which is lowest.", "r²SCAN can choose the wrong magnetic order, or give one to a crystal that really has none."], "caution": "The crystal's structure or ground state is in some doubt; see the notes after the results.", "structure": {"cell": {"a": 5.042, "c": 9.408}, "sites": [["Tl", "2b", 0, 0, 0], ["Al", "2c", "1/3", "2/3", 0.25], ["Ir", "2d", "2/3", "1/3", 0.25], ["O", "12i", 0.0045, 0.3698, 0.1402]], "relaxed_in": "r²SCAN", "starting_structure": "a calculated one from the Alexandria database"}, "values": {"sites": {"Tl": {"Vzz_1e21_V_per_m2": -4.62, "asymmetry": 0.41}, "Al": {"Vzz_1e21_V_per_m2": 0.41, "asymmetry": 0.18, "isotope": "27Al", "quadrupole_coupling_size_MHz": 1.46, "highest_NQR_line_MHz": 0.434}, "Ir": {"Vzz_1e21_V_per_m2": 5.39, "asymmetry": 0.16, "Vzz_axis": "along c", "isotope": "191Ir", "quadrupole_coupling_size_MHz": 106, "highest_NQR_line_MHz": 53.4}, "O": {"Vzz_1e21_V_per_m2": 7.86, "asymmetry": 0.52, "isotope": "17O", "quadrupole_coupling_size_MHz": 4.87, "highest_NQR_line_MHz": 1.39}}}, "ground_state": {"method": "r²SCAN", "program": "dft", "energy_above_hull_meV_per_atom": 62, "magnetic_order": "antiferromagnetic", "kind_of_order_is_decided_in_this_method": false}, "notes_on_the_results": {"notes": ["By Löwdin's projections in the DFT code, Ir's d orbitals hold 6.56 electrons, and dxy + dx²−y² − (dxz + dyz)/2 − dz² is −0.04, with z along the axis of Vzz. These counts move charge from anions to cations, so they compare only between sites with like neighbours, and to about 0.03 electron. A positive imbalance makes Vzz more positive, but uneven p orbitals, which aren't counted, often outweigh it.", "The gradient at Ir is less sure than the known error says.", "The remaining notes are on the crystal's structure and ground state.", "The magnetic order is undecided, since the states that were compared may fill their orbitals differently.", "The ground state's band edges weren't searched for again with spin–orbit coupling, so its gap with that may be too wide.", "Without a U, the gap in r²SCAN of a compound with moments on an open d shell can be several times too narrow."]}, "run_times": {"this_property": ["r²SCAN single point with electric field gradients (36 atoms, 90 k-points, spin-polarised): 22 s on 16 vCPUs (Intel Xeon).", "r²SCAN single point (36 atoms, 90 k-points, spin-polarised): 45 s on 16 vCPUs (Intel Xeon).", "Together these used 18 vCPU-minutes."]}}